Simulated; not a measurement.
{"formula": "Sc6Si2SeS3", "space_group": "C2/m", "property": "band gap", "method": {"name": "HSE06, without phonons or spin–orbit coupling", "program": "dft", "known_error": "In our tests HSE06 closed several narrow gaps, of up to 0.3 eV, and an optical one of 0.75 eV. A zero can also be false where the real crystal has a lower symmetry."}, "notes": ["The calculation keeps the crystal's symmetry, so it could miss a gap that needs orbitals or charges to order, or atoms to pair."], "structure": {"cell": {"a": 16.511, "b": 3.763, "c": 7.61, "beta": 103.46}, "sites": [["Sc", "4i", 0.1662, 0, 0.585], ["Sc", "4i", 0.1704, 0, 0.0939], ["Sc", "4i", 0.4948, 0, 0.7364], ["Si", "4i", 0.3322, 0, 0.6635], ["Se", "2a", 0, 0, 0], ["S", "2c", 0, 0, 0.5], ["S", "4i", 0.3363, 0, 0.1627]], "relaxed_in": "r²SCAN", "starting_structure": "a calculated one from the Alexandria database"}, "values": {"band_gap_eV": 0.0}, "ground_state": {"method": "r²SCAN", "program": "dft", "energy_above_hull_meV_per_atom": 32, "band_gap_eV": 0.0, "magnetic_order": "none"}, "run_times": {"this_property": ["HSE06 single point with band energies (12 atoms, 80 k-points, bands at 10 k-points): 29 s on 16 vCPUs (AMD EPYC)."]}}